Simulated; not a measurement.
{"formula": "K3Gd(BH4)6", "space_group": "P2_1/c", "property": "lattice thermal conductivity", "of": {"temperature_K": 300}, "method": {"name": "the phonons' Boltzmann equation with three-phonon, four-phonon and isotope scattering but none by spins, and wave-like tunnelling between branches, on forces from r²SCAN", "program": "The DFT code, phono3py 4.13 and FourPhonon 1.3, with our own scripts for the force constants", "known_error": "In our tests near 300 K, some in PBEsol, crystals that were too anharmonic for this method or had imaginary modes came out at 0.3 to 4 times the measured value."}, "notes": ["The crystal is taken as perfectly ordered, and any mixing of its elements on one kind of site, as in a solid solution, would usually lower the conductivity, and greatly if their masses differ widely.", "The forces are those of the ferromagnetic state that was calculated, at 0 K. Heat that the spins carry is left out, and so is their scattering of phonons. That scattering would lower the lattice's part, above all where the spins are disordered. In our test at 300 K, MnF₂, MnO and MnTe, and NiO and Fe₂O₃ with a U, came out at 0.7 to 1.4 times their measured conductivities, but Cr₂O₃ at 3.4 times.", "An element's sites are numbered in the order in which the structure lists them.", "Wavevectors q are in the reciprocal axes of the conventional cell.", "The remaining notes are on the crystal's structure and ground state.", "The gap in r²SCAN is typically 20 to 30% too narrow, by our tests.", "r²SCAN can choose the wrong magnetic order, or give one to a crystal that really has none."], "caution": "Some of these results are doubtful; see the notes after them.", "structure": {"cell": {"a": 7.705, "b": 8.181, "c": 13.704, "beta": 123.99}, "sites": [["K", "2a", 0, 0, 0], ["K", "4e", 0.2493, -0.0754, 0.7627], ["Gd", "2d", 0.5, 0, 0.5], ["B", "4e", 0.1361, 0.6729, 0.9332], ["B", "4e", 0.2722, 0.2065, 0.9395], ["B", "4e", 0.4015, 0.5277, 0.7693], ["H", "4e", 0.0023, 0.7349, 0.8405], ["H", "4e", 0.0835, 0.2828, 0.3871], ["H", "4e", 0.1454, 0.5256, 0.9179], ["H", "4e", 0.2846, 0.5712, 0.7993], ["H", "4e", 0.1019, 0.688, 0.0089], ["H", "4e", 0.3065, 0.7361, 0.9672], ["H", "4e", 0.3309, 0.0654, 0.9596], ["H", "4e", 0.3536, 0.2236, 0.535], ["H", "4e", 0.328, 0.2294, 0.3801], ["H", "4e", 0.4324, 0.6416, 0.7241], ["H", "4e", 0.3267, 0.0902, 0.2056], ["H", "4e", 0.5706, 0.4852, 0.8573]], "relaxed_in": "r²SCAN", "starting_structure": "a calculated one from the Materials Project"}, "values": {"conductivity_W_per_m_K": null}, "ground_state": {"method": "r²SCAN", "program": "dft", "energy_above_hull_meV_per_atom": 5, "magnetic_order": "ferromagnetic", "kind_of_order_is_decided_in_this_method": false}, "notes_on_the_results": {"notes": ["The conductivity isn't settled, since at 300 K the calculated widths of its phonons are on average 74.9% of their frequencies, counting none as over 100%, and we trust this perturbation theory only up to 8%. Without four-phonon scattering, whose calculated rates are unsure once they are so high, the mean width would be 12.6%. The fitted force constants give no imaginary phonon.", "The solution itself came to 1.83 W/(m K), as a mean over directions. That and the figures below may be far off, and count as no values. In our tests, crystals that were too anharmonic mostly came out at 0.4 to 0.9 times their measured conductivities, but CuI at 4 times. The force constants were fitted to the forces in 70 randomly displaced supercells, with Born charges found by perturbation theory with PBEsol, on the crystal as relaxed in that.", "By direction, the solution came to 1.84 W/(m K) along a, 1.76 along b and 1.91 along c.", "The heat capacity is 1.73 MJ/(m³ K). In displacements as large as classical thermal motion's, the cubic forces are 19% of the harmonic ones. The strongest bonds set that figure, which says little of a loosely held atom. Over all the modes, most of which carry little heat, the phonons' widths are on average 74.9% of their frequencies, and would be 12.6% without four-phonon scattering. Four-phonon collisions make 64% of the scattering of those that carry the heat.", "Half of the heat is carried by phonons below 31 cm⁻¹, and nine tenths below 58, in a spectrum that reaches 2501 and whose widest gap runs from 1351 to 2306. Half is carried by free paths of over 2.3 nm, in modes that hold 0.59% of the heat capacity. Half is carried by phonons that are faster than 1.7 km/s, and half by those that live longer than 1.2 ps. These medians follow whichever modes still carry the heat, so more scattering can raise them.", "By frequency, 14% of the heat is carried below 20 cm⁻¹, and from there, in steps of 10 cm⁻¹, the shares are 26, 42, 5, 4, 2, 2 and 1%, with 4% above 90. By branch, counted from the lowest at each wavevector, the first 6 carry 33, 33, 15, 4, 2 and 2%, and the other 198 together 12%.", "These are the 8 modes with the largest shares of the heat on this mesh of 45 wavevectors, each with its number of equivalent wavevectors, its frequency, speed and lifetime, and their joint share: branch 1 at q = (1/5, 0, −1/3), ×2, 16 cm⁻¹, 1.6 km/s, 5.0 ps, 7.2%; branch 2 at q = (0, 0, 1/3), ×2, 21 cm⁻¹, 2.0 km/s, 2.5 ps, 7.0%; branch 3 at q = (1/5, 0, 0), ×2, 35 cm⁻¹, 2.9 km/s, 1.0 ps, 5.9%; branch 1 at q = (0, 1/3, 0), ×2, 28 cm⁻¹, 1.9 km/s, 1.4 ps, 5.3%; branch 2 at q = (1/5, 1/3, −1/3), ×4, 33 cm⁻¹, 1.7 km/s, 1.1 ps, 5.0%; branch 2 at q = (1/5, 0, −1/3), ×2, 21 cm⁻¹, 2.0 km/s, 2.1 ps, 5.0%; branch 2 at q = (0, 1/3, 0), ×2, 31 cm⁻¹, 1.9 km/s, 1.2 ps, 4.8%; branch 2 at q = (1/5, 0, 0), ×2, 23 cm⁻¹, 1.9 km/s, 2.0 ps, 4.8%. The modes nearest Γ also stand for the longer waves that the mesh misses, so their shares, and those of the lowest frequencies, depend on the mesh. The four-phonon rates are sampled at random, so the lifetime and share of a mode that is scattered mostly that way can be far off.", "It would be 9% higher without four-phonon scattering, the same with one isotope of each element, and the same by relaxation times. Tunnelling between modes gives 97% of it, or 1.8 W/(m K), which is left out of the shares of the heat above. In grains of 100 nm, whose walls scatter every phonon, it is 1.82 W/(m K), or 99% as much. That includes 1.8 W/(m K) of tunnelling, which was calculated again with the walls' scattering added to the modes' widths. Of the heat in those grains, tunnelling aside, half is carried below 31 cm⁻¹ and nine tenths below 59, and the lowest three branches carry 80%. With tunnelling, the conductivity within such a grain is 1.84 W/(m K) along a, 1.76 along b and 1.91 along c. Tunnelling isn't calculated again for the mean values without four-phonon scattering and with one isotope of each element, but is held at 1.8 W/(m K).", "By the fitted force constants, the lowest optical mode at Γ is 42 cm⁻¹, moving the atoms mostly along a, with 57% of its kinetic energy on Gd, 21% on K (19% on K2) and 16% on B; and the lowest mode of the waves that double the cell, at q = (0, 0, 1/2), is 27 cm⁻¹, moving the atoms mostly along a, with 44% of its kinetic energy on Gd, 31% on K (21% on K2 and 10% on K1) and 18% on B. Under 40 cm⁻¹ the fit can be off by tens of cm⁻¹, and can hide a weak instability. A mode can be low because its atoms are heavy, so these shares needn't show which atom is held most loosely.", "At 300 K its phonons are strongly damped. Heat then also shifts their frequencies, which is left out, and can change the value by a third or more. The widths and the four-phonon share may be too high, and the conductivity too low, since the crystal has stiff bonds, with phonons up to 2501 cm⁻¹, and where such bonds swing, as in a molecular ion, this method can overstate four-phonon scattering. Hydrogen's zero-point motion is large, and its effect on the force constants is left out. In our test, r²SCAN gave LiH 1.5 times its measured conductivity, and NaH 3 times a pressed pellet's.", "A separate calculation of its harmonic spectrum, by frozen waves, found no imaginary mode at its own wavevectors.", "The remaining notes are on the crystal's structure and ground state.", "The crystal's relaxation moved far from the starting structure.", "The magnetic order is undecided, since the lowest states are too close to rank with confidence. The spins lie 7.7 Å or more apart and hardly couple, so they would be paramagnetic at all but the lowest temperatures."]}, "run_times": {"this_property": ["Drawing of randomly displaced supercells: 14 s on 4 vCPUs (AMD EPYC).", "r²SCAN single point, 74 runs (spin-polarised): from 27 s (204 atoms, 4 k-points) to 2.6 min (340 atoms, 2×2×2 k-mesh) on 16 vCPUs (AMD EPYC), summing to 77 min.", "PBEsol single point, 2 runs (68 atoms, spin-polarised): 10 s (18 k-points) and 23 s (60 k-points) on 16 vCPUs (AMD EPYC).", "PBEsol relaxation (68 atoms, 18 k-points, spin-polarised, 7 steps): 26 s on 16 vCPUs (AMD EPYC).", "PBEsol single point with band energies, 2 runs (68 atoms, 60 k-points, spin-polarised): 25 s (bands at 10 k-points) and 52 s (bands at 47 k-points) on 16 vCPUs (AMD EPYC).", "PBEsol DFPT permittivity and Born charges with their ground state (68 atoms, 18 k-points, further k-points of its own for the field's response, spin-polarised): 64 s on 16 vCPUs (AMD EPYC).", "phono3py and FourPhonon, phonon Boltzmann transport with three-phonon scattering and randomly sampled four-phonon processes, after a fit of force constants to given forces (68 atoms, 45 three-phonon q-points): 49 min on 32 vCPUs (AMD EPYC).", "Together these used 48 vCPU-hours."]}}